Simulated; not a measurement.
{"molecule": "Sc(NCO)3", "what": "The cross section and rate for the ionisation of tris(isocyanato)scandium by electrons, with its polarisability, in the gas", "formula": "C3N3O3Sc", "ligands": {"NCO": "isocyanato"}, "about": "Each species is calculated as one molecule in vacuum, in its lowest form found. Molecules are chosen to fill series, and some have never been made.", "series": ["The ions of M(NCO)3, in the gas", "The ions of ScX3, in the gas", "The ions of ScCl₃₋ₙ(NCO)ₙ, in the gas"], "method": {"structure": "The lowest form found of the neutral, a singlet, from starts that the learned potential OrbMol-v2 proposed. It was relaxed in ωB97X-D3(BJ), in PySCF.", "cross_section": "The binary-encounter-Bethe (BEB) model of Kim and Rudd (Phys. Rev. A 50, 3954), a formula with no fitted constant, on the binding and kinetic energies of Hartree–Fock orbitals from PySCF 2.15.1. Those are in def2-TZVP. The level with the largest share (100%) of the orbital that ωB97X-D3(BJ)'s ion lacks is moved to ωB97M-V's vertical ionisation energy, as is any that lies above that, and the others keep Hartree–Fock's energies, which are often too deep. The rates depend strongly on those levels, so they're rougher than the peak. It's the total over all the ions that a collision gives, but leaves out excitation followed by autoionisation. Orbitals of like energies are listed together. Atoms beyond Ne have that basis uncontracted, and SBKJC core potentials, after Huo and Kim (Chem. Phys. Lett. 319, 576). Ionisation from those cores is left out.", "on_G₀W₀'s_levels": "The same sum, on ωB97X-D3(BJ)'s orbitals in that basis, with their binding energies from PySCF's G₀W₀ (density-fitted, by analytic continuation), and with no level moved. Each estimates a band of the photoelectron spectrum, without spin–orbit coupling, though beyond about 20 eV a real band often breaks up into satellites. Levels that DFT puts deeper than 40 eV only keep DFT's energies, and are marked so. A level's make-up is Löwdin's, in the free atoms' orbitals.", "dipole_and_polarisability": "ωB97M-V without its VV10 term, in PySCF, with all electrons in x2c-TZVPPall and diffuse functions. The polarisability is the electronic part alone, from the dipole in small static fields."}, "checks_against_measurements": ["On 1 measured peak cross section of a transition metal's compound, BEB on Hartree–Fock's levels is off by 0.30 Å² (2.0%), but that is too few to judge. BEB on G₀W₀'s levels is off by 9.7%.", "The rates, and the cross sections away from the peak, aren't checked.", "On 23 measured first photoelectron bands of transition metals' compounds (mostly closed shells), G₀W₀ is off by a mean of 0.25 eV (2.6%) and at most 0.7 eV, which passes the limit of 5% that was set beforehand. Their deeper levels aren't checked.", "On 16 measured polarisabilities (of hydrides, halides, three metallocenes and OsO4), ωB97M-V is off by a mean of 0.31 Å³ (3.6%), which passes the limit of 6% that was set beforehand, as do its trends. It had no case like this one, so this counts as unchecked."], "vertical_ionisation_energy_eV": {"ωB97M-V": 10.86, "PBE0-D3(BJ)": 10.25, "r²SCAN-D4": 9.83, "B2GP-PLYP-D3(BJ)": 10.58, "CCSD(T)": 10.87}, "Hartree–Fock_orbitals_[binding_eV,kinetic_eV,electrons]": [[11.9, 50.1, 2, "moved to the ionisation energy"], [12.4, 48.3, 10], [17.6, 46.8, 12], [18.3, 57.7, 4], [18.9, 56.5, 2], [20.3, 68.8, 6], [33.5, 59.8, 6], [39.9, 75.1, 6], [46.4, 56.9, 6], [74.1, 32.6, 2], [310.2, 435.9, 6], [423.7, 601.8, 6], [560.9, 794.4, 6]], "BEB_cross_section_Å²": {"12 eV": 0.0934, "15 eV": 1.16, "20 eV": 3.41, "30 eV": 8.06, "50 eV": 12.6, "70 eV": 14.2, "100 eV": 14.7, "200 eV": 12.6, "500 eV": 7.9, "1000 eV": 4.92}, "its_peak": {"eV": 94, "Å²": 14.7}, "BEB_rate_coefficient_for_Maxwellian_electrons_m³_per_s": {"kT = 2 eV": {"value": 1.5e-16, "with_the_methods'_highest_and_lowest_ionisation_energies": [1.5e-16, 2e-16]}, "kT = 3 eV": {"value": 1.6e-15, "with_the_methods'_highest_and_lowest_ionisation_energies": [1.6e-15, 1.8e-15]}, "kT = 5 eV": {"value": 1.3e-14, "with_the_methods'_highest_and_lowest_ionisation_energies": [1.3e-14, 1.4e-14]}, "kT = 10 eV": {"value": 7.9e-14, "with_the_methods'_highest_and_lowest_ionisation_energies": [7.9e-14, 8.2e-14]}}, "on_G₀W₀'s_levels": {"G₀W₀_levels_[binding_eV,kinetic_eV,electrons,make-up]": [[11.0, 53.7, 2, "60% N 2p, 37% O 2p"], [11.5, 51.8, 10, "56% N 2p, 37% O 2p"], [15.8, 55.1, 4, "38% N 2p, 27% O 2p"], [16.0, 48.0, 12, "39% O 2p, 32% C 2p"], [16.6, 59.6, 2, "36% N 2p, 34% O 2p"], [17.7, 69.4, 6, "48% O 2p"], [28.5, 61.5, 6, "44% N 2s, 27% C 2p"], [34.0, 76.4, 6, "55% O 2s"], [40.7, 56.4, 6, "97% Sc 3p", "DFT's"], [63.7, 32.3, 2, "97% Sc 3s", "DFT's"], [283.4, 435.2, 6, "99% C 1s", "DFT's"], [392.4, 601.2, 6, "100% N 1s", "DFT's"], [524.3, 793.7, 6, "100% O 1s", "DFT's"]], "BEB_cross_section_Å²": {"12 eV": 0.261, "15 eV": 1.58, "20 eV": 4.77, "30 eV": 10.0, "50 eV": 15.0, "70 eV": 16.7, "100 eV": 17.0, "200 eV": 14.5, "500 eV": 8.97, "1000 eV": 5.56}, "its_peak": {"eV": 90, "Å²": 17.1}, "BEB_rate_coefficient_for_Maxwellian_electrons_m³_per_s": {"kT = 2 eV": 2.3e-16, "kT = 3 eV": 2.2e-15, "kT = 5 eV": 1.7e-14, "kT = 10 eV": 9.9e-14}, "agreement": "Its first level, at 11.02 eV, is 1% above ωB97M-V's vertical ionisation energy. Its peak is 16% above that on Hartree–Fock's levels, and its rate at kT = 3 eV is 42% above theirs."}, "in_ωB97M-V": {"dipole_moment_D": 0.03, "mean_polarisability_Å³": 15.3}, "atoms_in_ωB97X-D3(BJ)_Å": "Sc 0.000 0.000 0.000; O 4.102 -0.269 -1.430; C 3.002 -0.201 -1.047; N 1.867 -0.132 -0.651; O -1.981 3.873 0.143; C -1.452 2.834 0.101; N -0.905 1.761 0.058; O -2.113 -3.571 1.315; C -1.546 -2.614 0.963; N -0.960 -1.626 0.600", "run_times": ["ωB97X-D3(BJ) relaxations of a neutral species, with its vibrations, and its single points in four functionals and with spin–orbit coupling, and its ions at that structure, its Hartree–Fock orbitals and its dipole in small fields, in PySCF (10 atoms): 1,146 s on 8 vCPUs (AMD EPYC).", "ωB97X-D3(BJ) single points of a neutral and its cation, with the neutral's Hartree–Fock orbitals and G0W0 levels, in PySCF (10 atoms): 188 s on 8 vCPUs (AMD EPYC)."]}